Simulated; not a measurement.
{"formula": "CaBi2O5", "space_group": "P2_1/c", "property": "refractive index and optical absorption", "method": {"name": "r²SCAN by independent particles, moved to HSE06's gap, without excitons, local fields, phonons or spin–orbit coupling", "program": "dft", "known_error": "In our tests on 54 crystals with direct gaps over 1.2 eV, it missed the refractive index measured below the gap by 3% on average, while Abbe numbers were about a quarter too high, and absorption near the edge was often only half the measured."}, "notes": ["If p, d or f levels of Bi form a band edge, spin–orbit coupling mixes them, which can brighten a weak or forbidden transition, though not one that parity forbids, and can shrink the spread between polarisations.", "The onsets share the error of HSE06's gap. In our tests on 150 semiconductors to which it gave 1 to 4 eV, HSE06 missed the measured gap by 0.3 eV on average, and was up to about 1 eV too narrow in ionic ones.", "The remaining notes are on the crystal's structure and ground state.", "The gap in r²SCAN is typically 20 to 30% too narrow, by our tests."], "caution": "The crystal's structure or ground state is in some doubt; see the notes after the results.", "values": {"refractive_index_at_long_wavelengths": 2.09, "electronic_permittivity": 4.36, "refractive_index_at_589_nm": 2.48, "refractive_index_at_589_nm_by_polarisation": {"perpendicular to the bc plane": 2.08, "along c": 2.32, "along b": 2.95}, "birefringence_at_long_wavelengths": 0.244, "birefringence_at_589_nm": 0.875, "abbe_number": null, "onset_of_direct_absorption_at_1_per_μm_eV": 2.16, "onset_above_band_gap_eV": 0.01, "onset_of_direct_absorption_at_10_per_μm_eV": 2.32, "direct_absorption_at_589_nm_per_μm": 0, "efficiency_of_an_ideal_solar_cell_0.5_μm_thick_by_direct_absorption_percent": 19.2}, "structure": {"cell": {"a": 5.867, "b": 11.841, "c": 8.886, "beta": 108.84}, "sites": [["Ca", "4e", 0.035, 0.0949, 0.1663], ["Bi", "4e", 0.3833, 0.6231, 0.0523], ["Bi", "4e", 0.4574, 0.0977, 0.8537], ["O", "4e", 0.2178, 0.5484, 0.1904], ["O", "4e", 0.2288, 0.7222, 0.49], ["O", "4e", 0.2724, 0.0272, 0.013], ["O", "4e", 0.3049, 0.2051, 0.3483], ["O", "4e", 0.3446, 0.5336, 0.8488]], "relaxed_in": "r²SCAN", "starting_structure": "a calculated one from the Alexandria database"}, "ground_state": {"method": "r²SCAN", "program": "dft", "energy_above_hull_meV_per_atom": 118, "magnetic_order": "none"}, "notes_on_the_results": {"notes": ["Every transition is moved up by 0.80 eV, which makes the least direct gap 2.16 eV, as in HSE06. That is also its band gap.", "The transition across r²SCAN's least direct gap, at Γ, is weak: its Kane energy 2|p|²/m is 0.35 eV, as a mean over polarisations. No transition at that point up to 3.0 eV higher has a mean Kane energy of 1 eV.", "Some polarisation reaches 1 per μm at 2.16 eV, and at 2.40 eV all of them do, a spread of 0.24 eV. The first polarisation lies along b and the last nearly perpendicular to the bc plane, 90° apart.", "Up to 9 eV, the mean ε₂, smoothed by 0.1 eV, has 5 peaks, of which the lowest in energy and the most prominent are 1.9 at 2.4 eV, 2.5 at 2.8 eV, 2.7 at 4.2 eV and 5.5 at 6.8 eV.", "The mean index doesn't rise from 656 nm to 486, where it is 2.28 and 2.08, so it has no Abbe number.", "Sunlight (AM1.5G) offers 11.4 mA/cm² above the band gap of 2.16 eV, of which a film 500 nm thick on a mirror, with no reflection at its front, absorbs 11.2. With only the radiative loss of a perfect absorber with that gap, a film's efficiency would be 19.2%.", "The remaining notes are on the crystal's structure and ground state.", "Another structure of this formula, one from the Materials Project in space group Pbca, lies 110 meV per atom below the crystal."]}, "run_times": {"this_property": ["HSE06 single point with band energies (32 atoms, 24 k-points, bands at 6 k-points): 62 s on 32 vCPUs (Intel Xeon).", "r²SCAN single point with independent-particle optics (32 atoms, 40 k-points, 275 bands, k·p interpolation between the k-points): 33 s on 16 vCPUs (AMD EPYC).", "r²SCAN single point with independent-particle optics (32 atoms, 40 k-points, 1 k-point for the optics, 64 empty bands): 19 s on 16 vCPUs (AMD EPYC).", "Together these used 47 vCPU-minutes."]}}